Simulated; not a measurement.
{"formula": "Y2FeNiSi4", "space_group": "Amm2", "property": "electric field gradients and quadrupole couplings", "method": {"name": "r²SCAN", "program": "our DFT code", "known_error": "In our tests on 74 crystals, none a known magnet or with a U, 83 quadrupole couplings lay typically 10% from the measured ones, but small ones can be far off, and in four salts with nearly degenerate d orbitals Fe's Mössbauer splittings were mostly 1.6 to 3 times too large."}, "notes": ["The gradients are for atoms at rest. Vzz is the tensor's principal value of largest size. A coupling is the size of eQVzz/h, for the isotope's tabulated quadrupole moment Q (Stone, IAEA, INDC(NDS)-0833, 2021). A site's number counts its element's sites in the structure's order.", "The gradient at Ni is less sure than the known error says. In our repeats of gradients over 0.3 × 10²¹ V/m² that passed our other checks, our DFT code's and VASP's sizes differed by over a quarter at 17 of 48 sites of Ni and 12 of 44 of Ir, against 4% of all others.", "The gradients are those of the magnetic state, whose order, uneven filling of the orbitals or slight distortion can give a site a gradient or an asymmetry that the structure's symmetry forbids. Where it makes a site's atoms differ, the largest is given. An NQR line leaves out the hyperfine field of that order, which would split it.", "The remaining notes are on the crystal's structure and ground state.", "r²SCAN puts the magnetic metals Cr, Fe and Co too low in energy beside many of their compounds, so one that has been made can seem unstable, most of all where that element is among its competing phases.", "r²SCAN can give a metal moments that are too large, or that the real one lacks, and can choose the wrong order."], "caution": "Some of these results are doubtful; see the notes after them.", "structure": {"cell": {"a": 3.966, "b": 4.044, "c": 16.376}, "sites": [["Y", "2a", 0, 0, 0], ["Y", "2b", 0.5, 0, 0.2104], ["Fe", "2a", 0, 0, 0.7876], ["Ni", "2b", 0.5, 0, 0.4293], ["Si", "2a", 0, 0, 0.3569], ["Si", "2a", 0, 0, 0.6485], ["Si", "2b", 0.5, 0, 0.5655], ["Si", "2b", 0.5, 0, 0.858]], "relaxed_in": "r²SCAN", "starting_structure": "a calculated one from the Open Quantum Materials Database"}, "values": {"sites": {"Y1": {"Vzz_1e21_V_per_m2": 2.61, "asymmetry": 0.61}, "Y2": {"Vzz_1e21_V_per_m2": 3.7, "asymmetry": 0.22}, "Fe": {"Vzz_1e21_V_per_m2": -3.27, "asymmetry": 0.16}, "Ni": {"Vzz_1e21_V_per_m2": 0.36, "asymmetry": 0.81, "Vzz_axis": "along b", "isotope": "61Ni", "quadrupole_coupling_size_MHz": 1.41, "highest_NQR_line_MHz": 0.781}, "Si1": {"Vzz_1e21_V_per_m2": -2.49, "asymmetry": 0.86}, "Si2": {"Vzz_1e21_V_per_m2": 2.38, "asymmetry": 0.85}, "Si3": {"Vzz_1e21_V_per_m2": 2.72, "asymmetry": 0.34}, "Si4": {"Vzz_1e21_V_per_m2": 3.15, "asymmetry": 0.81}}}, "ground_state": {"method": "r²SCAN", "program": "our DFT code", "energy_above_hull_meV_per_atom": 51, "magnetic_order": "antiferromagnetic"}, "notes_on_the_results": {"notes": ["At Ni, a coarser mesh of k-points changes the gradient by 17%.", "By Löwdin's projections, Ni's d orbitals hold 8.90 electrons, and dxy + dx²−y² − (dxz + dyz)/2 − dz² is +0.01, with z along the axis of Vzz. These counts move charge from anions to cations, so they compare only between sites with like neighbours, and to about 0.03 electron. A positive imbalance makes Vzz more positive, but uneven p orbitals, which aren't counted, often outweigh it.", "At Y1, Y2, Fe, Si1, Si2, Si3 and Si4, a coarser mesh of k-points may change the gradient by up to a quarter, or by 0.04 × 10²¹ V/m² where it is small.", "Where the asymmetry is near 1, Vzz's sign and axis say little."]}, "run_times": {"this_property": ["Our DFT code, r²SCAN single point with electric field gradients, 2 runs (16 atoms, spin-polarised): 40 s (384 k-points) and 98 s (768 k-points) on 16 vCPUs (AMD EPYC).", "Our DFT code, r²SCAN single point (16 atoms, 384 k-points, spin-polarised): 63 s on 16 vCPUs (AMD EPYC).", "Together these used 54 vCPU-minutes."]}}